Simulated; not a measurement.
{"formula": "Rb2NaAgF6", "space_group": "Fm-3m", "property": "Bader charges", "method": {"name": "r²SCAN, with Bader's analysis of the density", "program": "our DFT code", "known_error": "In our tests on over 100 crystals, our DFT code's and VASP's mean charges of an element differed by 0.01 e in the median, and by about 0.3 e at most, in perchlorates, where our DFT code's match a calculation with all the electrons."}, "notes": ["A Bader charge is not an oxidation state: in a salt it's usually smaller, and in an alloy it also counts how the atoms share the space.", "Our own script averages the atoms' charges, and gives any maximum of the density on a bond between two like atoms of a non-metal or metalloid to those atoms.", "The remaining notes are on the crystal's structure and ground state.", "r²SCAN can choose the wrong magnetic order, or give one to a crystal that really has none."], "caution": "The crystal's structure or ground state is in some doubt; see the notes after the results.", "values": {"mean_charges_e": {"Rb": 0.91, "Na": 0.9, "Ag": 1.56, "F": -0.72}, "mean_basin_volumes_Å3": {"Rb": 24.5, "Na": 7.6, "Ag": 12.1, "F": 15.2}}, "structure": {"cell": {"a": 8.616}, "sites": [["Rb", "8c", 0.25, 0.25, 0.25], ["Na", "4a", 0, 0, 0], ["Ag", "4b", 0.5, 0.5, 0.5], ["F", "24e", 0.2594, 0, 0]], "relaxed_in": "r²SCAN", "starting_structure": "a calculated one from the Alexandria database"}, "ground_state": {"method": "r²SCAN", "program": "our DFT code", "energy_above_hull_meV_per_atom": 0, "magnetic_order": "antiferromagnetic"}, "notes_on_the_results": {"notes": ["The remaining notes are on the crystal's structure and ground state.", "Without a U, the gap in r²SCAN of a compound with moments on an open d shell can be several times too narrow."]}, "run_times": {"this_property": ["Our DFT code, r²SCAN single point with Bader charges (20 atoms, 108 k-points, spin-polarised): 58 s on 4 vCPUs (Intel Xeon)."]}}